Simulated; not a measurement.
{"formula": "HgIn4Te3", "space_group": "Pmn2_1", "property": "surface energy and work function", "of": {"face": "(1 0 0)", "terminations": ["HgIn2Te, with In at 2.19 Å beneath it as cut", "In, with 2 Te at 0.18 Å beneath it as cut"]}, "method": {"name": "r²SCAN+rVV10 on a slab", "program": "dft", "known_error": "In our r²SCAN tests, work functions were 0.2 eV too low on average and up to 0.7 (37 faces of 16 crystals), and five elements' mean surface energies within 21% of measurement; compounds' are untested."}, "notes": ["The surface stress is rough: in our test on one face of a metal, it went from 0.8 to 1.9 N/m with the mesh and the thickness.", "The cut breaks 4.8 In–Te (2.94 to 3.01 Å) and 1.6 Hg–In (2.69 Å) bonds per nm², for the two new faces together.", "The slab's two sides differ, so its energy and stress are their means, and any pair of numbers is in the order of the terminations.", "The slab is bare and stoichiometric. A learned potential (PET-OMat) chose its cut and starting positions, from which r²SCAN+rVV10 relaxed it, with its middle held. A reconstruction may have been missed, and no other thickness was tried.", "The values leave out spin–orbit coupling."], "caution": "Some of these results are doubtful; see the notes after them.", "structure": {"cell": {"a": 9.494, "b": 8.153, "c": 7.705}, "sites": [["Hg", "2a", 0, 0.1673, 0], ["In", "2a", 0, 0.1502, 0.3524], ["In", "2a", 0, 0.8525, 0.8879], ["In", "4b", 0.2309, 0.3263, 0.8864], ["Te", "2a", 0, 0.8119, 0.5053], ["Te", "4b", 0.246, 0.3334, 0.5028]], "relaxed_in": "r²SCAN+rVV10", "starting_structure": "a calculated one from the Alexandria database", "slab": {"atoms": 32, "thickness_A": 19.0, "surface_cell": {"a": 7.7, "b": 8.15, "gamma": 90.0}}}, "values": {"mean_surface_energy_J_per_m2": 0.43, "work_function_eV": [4.37, 4.68], "mean_tensile_surface_stress_averaged_over_directions_N_per_m": 0.2, "outer_atoms_move_out_from_slab_middle_A": [{"Hg": -0.56, "In": {"least": 0.17, "greatest": 0.5}, "Te": -0.01}, {"In": 0.27}]}, "ground_state": {"method": "r²SCAN+rVV10", "program": "dft", "energy_above_hull_meV_per_atom": 115, "magnetic_order": "none"}, "notes_on_the_results": {"notes": ["Relaxing moves In atoms by up to 1.2 Å, so the values are of a face that has rearranged, and may no longer end as it was cut.", "Another cut of this face gives 0.41 J/m², as the mean of its two sides.", "Another cut of this face gives 0.37 J/m².", "The remaining notes are on the crystal's structure and ground state.", "The ground state's bands, in r²SCAN+rVV10, touch or overlap only slightly, and that functional can close a real gap."]}, "run_times": {"this_property": ["The learned potential PET-OMat, first guess at the structure, which DFT may not use (16 atoms): 12 s on 4 vCPUs (AMD EPYC).", "The learned potential PET-OMat, screening and relaxations of candidate slabs, 3 runs (at most 112 atoms): from 1.9 min (1 face) to 10 min (13 faces) on 16 vCPUs, summing to 15 min.", "r²SCAN+rVV10 relaxation in a fixed cell, 7 runs (cell with vacuum): from 56 s (32 atoms, 20 k-points, 7 steps) to 14 min (64 atoms, 15 k-points, 18 steps) on 16 vCPUs (AMD EPYC), summing to 28 min.", "r²SCAN+rVV10 single point, 12 runs: from 36 s (16 atoms, 378 k-points) to 6.8 min (64 atoms, 32 k-points, cell with vacuum) on 16 vCPUs, summing to 26 min.", "r²SCAN+rVV10 single point with band energies, 4 runs (bands at 14 k-points, cell with vacuum): from 85 s (32 atoms, 48 k-points) to 6.0 min (64 atoms, 32 k-points) on 16 vCPUs, summing to 12 min.", "Together these used 21 vCPU-hours.", "These runs were for 7 cuts of its faces together."]}}